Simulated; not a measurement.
{"formula": "Ta4AlC3", "space_group": "P6_3/mmc", "property": "phonon-limited electrical resistivity", "method": {"name": "Harmonic phonons and their coupling to the electrons by linear response in r²SCAN, without spin–orbit coupling, and then the Boltzmann equation, whose result our own script scales to the converged plasma energy", "program": "dft", "known_error": "In our tests it gave 0.35 to 1.6 times the measured resistivities of 37 compounds, and typically 0.85 times."}, "notes": ["The mesh of phonons stands for a supercell 13 Å wide. The electrons' smearing of 0.4 eV, with which the phonons were calculated, can hide a weak charge-density wave. For the sums over the Fermi surface, the phonons and their coupling were interpolated onto a much denser mesh.", "The resistivity that is given without an axis is the inverse of the conductivity's mean over directions, the mean free path is a mean too, and the plasma energy a root mean square.", "Spin–orbit coupling is left out, which may matter with Ta.", "In our tests on 20 superconductors, λ in r²SCAN was typically 1.5 times the value inferred from experiment."], "caution": "The crystal's structure or ground state is in some doubt; see the notes after the results.", "structure": {"cell": {"a": 3.125, "c": 24.167}, "sites": [["Ta", "4e", 0, 0, 0.1574], ["Ta", "4f", "1/3", "2/3", 0.0553], ["Al", "2c", "1/3", "2/3", 0.25], ["C", "2a", 0, 0, 0], ["C", "4f", "1/3", "2/3", 0.6079]], "relaxed_in": "r²SCAN", "starting_structure": "a measured one from the Crystallography Open Database"}, "values": {"resistivity_300K_microohm_cm": 50, "resistivity_by_axis_300K_microohm_cm": {"a": 44, "c": 68}, "resistivity_rise_300K_percent_per_K": 0.41, "resistivity_77K_microohm_cm": 6.5, "resistivity_of_8nm_wire_along_best_of_three_axes_300K_microohm_cm": 61, "current_weighted_mean_free_path_300K_nm": 3.8, "drude_lifetime_300K_fs": 8.0, "electronic_thermal_conductivity_by_wiedemann_franz_300K_W_per_m_K": 15, "plasma_energy_eV": 3.5, "plasma_energy_by_axis_eV": {"a": 3.7, "c": 3.0}, "root_mean_square_fermi_speed_1e6_m_per_s": 0.42, "states_of_both_spins_at_fermi_level_per_eV_per_atom": 0.34, "electron_phonon_coupling_lambda": 0.55, "transport_electron_phonon_coupling": 0.57, "phonon_energy_below_which_half_of_the_transport_coupling_lies_meV": 20, "phonon_energy_below_which_half_of_the_resistivity_at_77K_lies_meV": 16}, "measured": ["Measured: resistivity 35.4 μΩ cm (α, 273 K).", "Measured: resistivity 38.6 μΩ cm (β, ceramic)."], "ground_state": {"method": "r²SCAN", "program": "dft", "energy_above_hull_meV_per_atom": 4, "magnetic_order": "none"}, "notes_on_the_results": {"notes": ["In μΩ cm, the resistivity is 1207 times the transport coupling, λ_tr, over the square of the plasma energy in eV, times 0.86 for how fully 300 K excites the phonons, and times 1.04 for the rest: the current favours the states that scatter least, and the bands change within kT of the Fermi level. The rise with temperature and the value at 77 K are by Ziman's formula, which at 77 K lay 10 to 80% above the full Boltzmann equation in our tests.", "The wire is a square one along a, the best of three directions at right angles, whose walls scatter every electron diffusely. Wires in other directions may differ: in our two tests on cubic metals, they gave up to 7% more in NiAl, and about twice as much in ReO₃.", "The mean free path isn't scaled to the converged plasma energy, and its convergence with the mesh for the Fermi surface wasn't checked. With an eighth of the points on the mesh for the Fermi surface, the resistivity comes out within 1%, and the wire's differs by under 1%. The density of states on the mesh for the Fermi surface is 4% below the converged one, so λ is probably about as much too low. The figure that is given for the states at the Fermi level is the converged one, and not the mesh's. The phonons' own mesh wasn't refined. At q = (0, 0, 0.5) and q = (0.5, 0, 0.5) in the reciprocal axes of the cell that is given, where a distortion would double the primitive cell, the phonons are merely interpolated, so an instability there could be missed.", "The remaining notes are on the crystal's structure and ground state.", "Learned potentials relaxed some other structures of this formula and put them higher, and DFT didn't calculate them, so one may still be lower."]}, "run_times": {"this_property": ["r²SCAN single point, 2 runs (16 atoms): 6 s (64 k-points) and 15 s (512 k-points) on 4 vCPUs (AMD EPYC).", "r²SCAN relaxation (16 atoms, 288 k-points, 3 steps): 7 s on 16 vCPUs (AMD EPYC).", "r²SCAN DFPT electron–phonon coupling with its ground state, Boltzmann resistivity and Eliashberg equations (16 atoms, 432 k-points, 16-point q-mesh, 8,192-point fine k- and q-mesh): 52 min on 60 vCPUs (Intel Xeon).", "Together these used 52 vCPU-hours."]}}